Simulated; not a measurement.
{"step": "Si–Cl + H₂O → Si–OH + HCl", "site": "a dangling bond on Si, backed by two Si and one O", "place": "0.6 Å into the Si from interface 2, the lower (001) face of Si under HfSiO₄", "stack": "HfSiO₄ on Si(001)", "series": ["water at one passivated site (at H120, a dangling bond on Si, backed by two Si and one O) in a stack of HfSiO₄ on Si(001), by the passivant", "the step X–Cl + H₂O → X–OH + HCl (X is the site's own atom), at the dangling bonds in a stack of HfSiO₄ on Si(001)"], "model": "The clean cell has 234 atoms and is 10.9 × 10.9 Å in the plane. It repeats 17 Å of Si and 16 Å of amorphous HfSiO₄, with no vacuum. The cell is a periodic stack of 17 Å of Si(001), at its own r²SCAN lattice in the plane, and 16 Å of amorphous HfSiO₄, of about 5.5 g/cm³. The channel's two faces have 24 Si–O and 4 Si–H bonds, and 2 Si–Si between their own atoms. The film has just enough oxygen to close every shell. The learned potentials NEP89 and PET-MAD melted the film and cooled it over about 160 ps, with restraints that kept the faces' chosen bonds, the layers and a small dipole, and kept it from crystallising. It was chosen from several such quenches for a clean gap and a weak field in the channel, in r²SCAN. r²SCAN made and undid 24 defects in it, to let it settle, and relaxed its atoms and its period. A real interface has many local structures, and this is only one model.", "method": "Plane-wave PAW DFT in our DFT code, with waves that fade out about a cutoff of 510 eV and end at 561, the one k-point (¼, ¼, ¼) and 0.01 eV of Gaussian smearing. A model of springs sketched routes for this step, with its possible partners and the sides from which they meet. A learned potential followed those, and proposed 2 routes. The meta-GGA r²SCAN took a single point at each one's top, and relaxed the ends of each, with all atoms free in a fixed lattice. It ran a climbing-image nudged elastic band of five inner images on 2 of them, and the one with about the lowest top is given, with a preference for the named bonds and for low ends. The screened hybrid HSE06 then relaxed that route's ends and band again. The values in the double range-separated hybrid HISS are single points on HSE06's structures. The values in r²SCAN+rVV10 and the GGA RPBE are single points on r²SCAN's structures. The periodic images of each stage's fitted dipole are removed by this study's own model of layered dielectrics. Every functional's start, top and end were solved with a search for lower electronic states. This is one step at one site of one model, and another mechanism can be lower. The energies have no vibrations, tunnelling or temperature.", "known_errors": "Against 10 measured activation energies of H₂'s reaction with dangling bonds and of the H's loss, with zero-point terms, HSE06 was 0.35 eV off on average (16% of their size). That missed our marks, but beat predicting no change between like cases. The others' mean misses were: HISS 0.36 eV (17%), r²SCAN 0.39 eV (18%). At the Si and Ge of a channel, its barriers counted from H₂ in the gas were on average 0.33 eV too low (21%), and its energies to free an H atom 0.48 eV too high (18%). Some of the measured barriers count from H₂ dissolved in the oxide, which could move that first error by 0.1 eV (6%) either way. Those are all in Si, SiGe, SiC or SiO₂, and no other material's, passivant's or step's energy was checked. In 162 cases drawn at random, a wider search from another seed found a top over 0.1 eV lower in r²SCAN for 11, by up to 1.05 eV (65% of its barrier). In 124 cases, VASP's r²SCAN barrier on the same structures differed by 0.01 eV on average (0.9%). A site alone was relaxed once from the clean stack's structure, with no search for lower forms. ", "notes": ["In HSE06 the molecule starts bonded to Hf218, 0.67 eV under the separated parts, so the barrier from the start includes freeing it from there.", "In HSE06 the path passes a well of at least 0.26 eV, so it is more than one step, and only one of its tops was climbed.", "In r²SCAN the path passes a well of at least 0.27 eV, so it is more than one step, and only one of its tops was climbed."], "conventions": "The reaction energy is the end's less the start's. Each is this route's own local minimum, with the reactants or the products side by side, and their lowest form can lie well under it. Atoms keep their numbers in the clean stack, but for added ones and the site's own H, which follow those, and z runs across the layers. Each near atom is given in one periodic image, so a bond may cross the cell's edge. An IAO charge is an atom's charge in our DFT code's intrinsic atomic orbitals.", "bonds_in_HSE06": {"broken": ["Si2–Cl235", "Hf218–O236", "O236–H238"], "formed": ["Si2–O236", "Cl235–H238"]}, "barrier_eV": {"HSE06": 1.59, "HISS": 1.6, "r²SCAN": 1.56, "r²SCAN+rVV10": 1.57, "RPBE": 1.59}, "reverse_barrier_eV": {"HSE06": 0.17, "HISS": 0.18, "r²SCAN": 0.18, "r²SCAN+rVV10": 0.19, "RPBE": 0.16}, "reaction_energy_eV": {"HSE06": 1.42, "HISS": 1.43, "r²SCAN": 1.38, "r²SCAN+rVV10": 1.38, "RPBE": 1.43}, "eV over the neutral passivated site alone and H₂O in the gas": {"start": {"HSE06": -0.67, "HISS": -0.81, "r²SCAN": -0.94, "r²SCAN+rVV10": -1.18, "RPBE": -0.08}, "top": {"HSE06": 0.91, "HISS": 0.79, "r²SCAN": 0.63, "r²SCAN+rVV10": 0.39, "RPBE": 1.51}, "end": {"HSE06": 0.74, "HISS": 0.61, "r²SCAN": 0.45, "r²SCAN+rVV10": 0.21, "RPBE": 1.35}}, "agreement_of_the_functionals": {"spread_of_the_barrier": "0.04 eV, or 3% of HSE06's barrier", "all_give_the_reaction_energy_one_sign": true}, "paths": {"HSE06": {"distance_along_it_angstrom": [0.0, 1.82, 3.3, 5.39, 7.11, 9.21, 10.32], "uncorrected_energy_eV": [0.0, 0.13, 0.48, 1.5, 1.24, 1.58, 1.41], "lengths_angstrom": {"Si2–Cl235": [2.08, 2.09, 2.12, 2.74, 3.61, 3.29, 3.32], "Si2–O236": [3.38, 3.33, 3.11, 1.83, 1.71, 1.66, 1.65], "Hf218–O236": [2.23, 2.26, 2.37, 3.54, 4.11, 3.27, 3.19], "Cl235–H238": [4.01, 2.37, 2.25, 2.06, 1.64, 1.29, 1.3], "O236–H238": [0.96, 0.97, 0.97, 0.99, 1.08, 2.1, 3.23]}}, "r²SCAN": {"distance_along_it_angstrom": [0.0, 1.78, 3.15, 5.38, 7.08, 8.92, 10.1], "uncorrected_energy_eV": [0.0, 0.13, 0.41, 1.53, 1.25, 1.55, 1.37], "lengths_angstrom": {"Si2–Cl235": [2.08, 2.09, 2.12, 2.77, 3.57, 3.29, 3.33], "Si2–O236": [3.37, 3.34, 3.15, 1.84, 1.71, 1.66, 1.66], "Hf218–O236": [2.24, 2.27, 2.33, 3.5, 3.98, 3.23, 3.13], "Cl235–H238": [3.99, 2.46, 2.34, 2.07, 1.56, 1.29, 1.31], "O236–H238": [0.97, 0.97, 0.97, 0.99, 1.14, 2.07, 3.25]}}}, "hydrogen's_vibrations_in_r²SCAN": {"moving_atoms_with_all_others_held": ["H238"], "harmonic_modes_per_cm": {"start": [447, 1101, 3656], "top": [126, 437, 2731], "end": [478, 676, 2508]}, "note": "The top's unstable mode needs atoms that are held here, so it isn't among these, and the top's zero-point term keeps a mode too many.", "zero_point_energy_to_add_eV": {"barrier": {"H": -0.118, "D": -0.084}, "reverse_barrier": {"H": -0.023, "D": -0.016}, "reaction_energy": {"H": -0.096, "D": -0.068}}}, "rates": {"about": "Estimates as (kT/h) exp(−barrier/kT), with any zero-point term above, and with no entropy or tunnelling. They are for atoms that already lie as at that end, so the supply of a reactant isn't in them. A barrier under 0.15 eV has none, nor has a path with no top between its ends, or an end that is held or that lies over a dip. The isotope ratio is from the harmonic partition functions of the modes above. An error of 0.1 eV is a factor of 18 at 125 °C, and of 6 at 400 °C.", "forward at 125 °C": {"log10_per_second": {"HSE06": -5.7, "HISS": -5.8, "r²SCAN": -5.3, "r²SCAN+rVV10": -5.5, "RPBE": -5.7}, "spread_in_decades": 0.5, "rate_over_that_with_D_for_every_moving_H": 2.1}, "forward at 400 °C": {"log10_per_second": {"HSE06": 2.1, "HISS": 2.1, "r²SCAN": 2.4, "r²SCAN+rVV10": 2.3, "RPBE": 2.1}, "spread_in_decades": 0.3, "rate_over_that_with_D_for_every_moving_H": 1.5}, "reverse at 125 °C": {"log10_per_second": {"HISS": 10.9, "r²SCAN": 10.9, "r²SCAN+rVV10": 10.8}, "spread_in_decades": 0.1, "rate_over_that_with_D_for_every_moving_H": 1.0}, "reverse at 400 °C": {"log10_per_second": {"HISS": 12.0, "r²SCAN": 12.0, "r²SCAN+rVV10": 11.9}, "spread_in_decades": 0.1, "rate_over_that_with_D_for_every_moving_H": 1.0}}, "electrons_in_HSE06": {"gap of Si, eV": 1.13, "start": {"iao_charges": {"Cl235": -0.28, "O236": -0.71, "H237": 0.39, "H238": 0.41, "Si2": 0.79}}, "top": {"iao_charges": {"Cl235": -0.12, "O236": -0.84, "H237": 0.37, "H238": 0.22, "Si2": 1.03}}, "end": {"iao_charges": {"Cl235": -0.12, "O236": -0.84, "H237": 0.37, "H238": 0.23, "Si2": 1.05}}}, "ends_in_HSE06": {"start": [{"atom": "Cl235", "bonds_angstrom": {"Si2": 2.078}}, {"atom": "O236", "bonds_angstrom": {"H238": 0.961, "H237": 0.994, "Hf218": 2.234}, "bond_angles_degrees": [105.9, 111.9, 123.5]}, {"atom": "H237", "bonds_angstrom": {"O236": 0.994}}, {"atom": "H238", "bonds_angstrom": {"O236": 0.961}}, {"atom": "Si2", "bonds_angstrom": {"O117": 1.659, "Cl235": 2.078, "Si10": 2.269, "Si9": 2.293}, "bond_angles_degrees": [96.9, 105.6, 106.1, 107.8, 111.5, 128.5]}], "end": [{"atom": "Cl235", "bonds_angstrom": {"H238": 1.303}}, {"atom": "O236", "bonds_angstrom": {"H237": 0.971, "Si2": 1.651}, "bond_angles_degrees": [114.4]}, {"atom": "H237", "bonds_angstrom": {"O236": 0.971}}, {"atom": "H238", "bonds_angstrom": {"Cl235": 1.303}}, {"atom": "Si2", "bonds_angstrom": {"O117": 1.596, "O236": 1.651, "Si9": 2.331, "Si10": 2.362}, "bond_angles_degrees": [97.4, 98.2, 102.9, 110.5, 115.7, 125.9]}]}, "near_atoms_in_HSE06_angstrom": {"start": {"H238": [-3.93, -0.29, -1.1], "Cl235": [-0.47, -1.09, 0.77], "O236": [-3.0, -0.04, -1.07], "O148": [-0.4, 0.11, -2.05], "H237": [-2.85, 0.36, -0.18], "O125": [1.06, 2.22, -0.18], "Si2": [-1.75, -0.08, 2.06], "Si228": [-0.54, -1.49, -2.36], "Si10": [-0.18, 1.26, 3.01], "Hf225": [0.8, 1.85, -2.09], "O210": [-1.25, -2.66, -1.45], "Si7": [0.7, 2.74, 1.33], "O130": [2.43, 0.68, -2.23], "O124": [3.38, 0.17, 0.2], "O117": [-2.78, 0.92, 1.24], "Hf218": [-2.35, 0.91, -2.98], "O161": [-1.75, -1.17, -3.5], "O123": [0.99, -3.74, -0.18], "Si199": [3.74, 0.3, -1.36], "Si13": [2.39, -1.78, 2.66], "Si5": [1.5, -3.67, 1.35], "Si9": [-3.09, -1.64, 3.07], "O121": [-3.7, 2.9, 0.0], "Hf230": [-2.75, -3.96, -1.09], "O213": [4.4, -1.05, -1.9], "O119": [-3.79, -3.15, 0.32], "Si3": [-3.82, 2.22, 1.48], "O195": [-4.34, 0.16, -3.25], "O229": [-3.57, -2.74, -2.57], "O216": [-3.8, 2.51, -2.75], "O173": [4.9, 1.45, -1.57], "O118": [5.2, -1.56, 1.07], "Si182": [-5.15, 1.57, -2.97], "Hf224": [5.45, -2.02, -3.2]}, "top, those over 0.1 Å from the start": {"H238": [0.0, 0.0, 0.0], "Cl235": [0.81, -0.92, 0.39], "O236": [-2.06, -0.4, 0.02], "O148": [-0.32, 0.16, -2.08], "H237": [-1.81, -1.3, -0.23], "Si2": [-2.11, -0.07, 1.64], "Si10": [-0.34, 1.05, 2.73], "Hf225": [0.89, 1.94, -2.13], "O210": [-1.22, -2.5, -1.25], "O117": [-3.19, 1.1, 1.57], "Hf218": [-2.21, 0.93, -2.97], "O123": [1.02, -3.86, -0.17], "O121": [-3.81, 3.0, 0.01], "Si3": [-4.1, 2.42, 1.51], "O195": [-4.15, 0.09, -2.95], "O229": [-3.44, -2.81, -2.58], "Si182": [-5.04, 1.49, -2.85], "Hf224": [5.56, -2.01, -3.1]}, "end, those over 0.1 Å from the start": {"H238": [1.0, 0.33, 0.19], "Cl235": [0.81, -0.96, 0.24], "O236": [-2.14, -0.39, -0.04], "O148": [-0.32, 0.18, -2.12], "H237": [-1.83, -1.28, -0.28], "Si2": [-2.1, -0.07, 1.58], "Si228": [-0.45, -1.46, -2.27], "Si10": [-0.35, 1.03, 2.73], "Hf225": [0.86, 1.94, -2.14], "O210": [-1.22, -2.51, -1.24], "O117": [-3.16, 1.12, 1.58], "Hf218": [-2.22, 0.93, -2.95], "O161": [-1.7, -1.16, -3.39], "Si5": [1.53, -3.77, 1.39], "Si9": [-3.11, -1.66, 2.95], "O121": [-3.83, 3.0, 0.0], "Si3": [-4.1, 2.42, 1.51], "O195": [-4.16, 0.09, -2.94], "O229": [-3.45, -2.81, -2.57], "Si182": [-5.05, 1.49, -2.84], "Hf224": [5.56, -2.01, -3.09]}}, "other_routes_in_r²SCAN": ["Its top lies 0.03 eV under the given one's, and in it O236–H238 doesn't change as named and Si228–Cl235 also forms."], "run_times": ["r²SCAN relaxation in our DFT code (234 atoms): 97 s on 16 vCPUs (AMD EPYC).", "r²SCAN single point with a search for lower states in our DFT code, 2 runs (234 atoms): 191 to 349 s each on 16 vCPUs (AMD EPYC, Intel Xeon).", "sketches of the reaction's routes from a model of springs: 2 s on 2 vCPUs (AMD EPYC).", "searches for saddles and their ends with a learned potential, and not DFT (237 atoms): 85 s on one shared H100.", "r²SCAN single point in our DFT code, 2 runs (237 atoms): 79 to 83 s each on 16 vCPUs (AMD EPYC 9755).", "r²SCAN relaxation of a reaction's end in our DFT code, 5 runs (234 to 237 atoms): 88 to 443 s each on 16 vCPUs (AMD EPYC, Intel Xeon).", "r²SCAN elastic band in our DFT code, 2 runs (237 atoms): 53 to 55 s each on one H100.", "r²SCAN single point with a search for lower states in our DFT code, 3 runs (237 atoms): 15 to 16 s each on one H100.", "HSE06 relaxation in our DFT code (234 atoms): 419 s on 16 vCPUs (AMD EPYC).", "HSE06 single point with a search for lower states in our DFT code (234 atoms): 46 s on one H200.", "HSE06 relaxation of a reaction's end in our DFT code, 3 runs (234 to 237 atoms): 20 s each on one H100.", "HSE06 elastic band in our DFT code (237 atoms): 128 s on one H100.", "HSE06 single point with a search for lower states in our DFT code, 4 runs (234 to 237 atoms): 48 to 50 s each on one H100.", "HISS single point with a search for lower states in our DFT code, 5 runs (234 to 237 atoms): 67 to 94 s each on one H100.", "RPBE single point with a search for lower states in our DFT code, 3 runs (237 atoms): 11 s each on one H100.", "RPBE single point with a search for lower states in our DFT code, 2 runs (234 atoms): 98 to 123 s each on 16 vCPUs (AMD EPYC).", "r²SCAN+rVV10 single point with a search for lower states in our DFT code, 3 runs (237 atoms): 12 s each on one H100.", "r²SCAN+rVV10 single point with a search for lower states in our DFT code, 2 runs (234 atoms): 193 to 281 s each on 16 vCPUs (AMD EPYC, AMD EPYC 9755).", "r²SCAN displacements of hydrogen in our DFT code, 3 runs (237 atoms): 291 to 359 s each on 16 vCPUs (AMD EPYC 9755)."]}